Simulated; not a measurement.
{"formula": "Li6Bi2O7", "space_group": "P2_1/c", "property": "Bader charges", "method": {"name": "r²SCAN, with Bader's analysis of the density", "program": "our DFT code", "known_error": "In our tests on over 100 crystals, our DFT code's and VASP's mean charges of an element differed by 0.01 e in the median, and by about 0.3 e at most, in perchlorates, where our DFT code's match a calculation with all the electrons."}, "notes": ["Sites are numbered by element in the order of the structure's list, and are given only where an element's atoms differ by 0.05 e or more.", "A Bader charge is not an oxidation state: in a salt it's usually smaller, and in an alloy it also counts how the atoms share the space.", "Our own script averages the atoms' charges, and gives any maximum of the density on a bond between two like atoms of a non-metal or metalloid to those atoms.", "Electrons between the atoms, as in an electride, count as an atom's unless the density has a maximum there.", "The values leave out spin–orbit coupling."], "caution": "The crystal's structure or ground state is in some doubt; see the notes after the results.", "structure": {"cell": {"a": 5.538, "b": 6.214, "c": 10.719, "beta": 109.55}, "sites": [["Li", "4e", 0.2754, 0.2422, 0.1343], ["Li", "4e", 0.3148, 0.7141, 0.646], ["Li", "4e", 0.351, 0.5086, 0.8811], ["Bi", "4e", 0.2262, 0.5146, 0.3653], ["O", "2a", 0, 0, 0], ["O", "4e", 0.0358, 0.6821, 0.7865], ["O", "4e", 0.4718, 0.5209, 0.2471], ["O", "4e", 0.4753, 0.2475, 0.9909]], "relaxed_in": "r²SCAN", "starting_structure": "a calculated one from the Materials Project"}, "values": {"mean_charges_e": {"Li": 0.9, "Bi": 2.18, "O": -1.39}, "charges_of_unlike_sites_e": {"O1": -1.31, "O2": -1.34, "O3": -1.47, "O4": -1.4}, "mean_basin_volumes_Å3": {"Li": 3.3, "Bi": 14.9, "O": 17.4}}, "ground_state": {"method": "r²SCAN", "program": "our DFT code", "energy_above_hull_meV_per_atom": 44, "magnetic_order": "none"}, "notes_on_the_results": {"notes": ["The remaining notes are on the crystal's structure and ground state.", "The ground state's bands, in r²SCAN, touch or overlap only slightly, and that functional can close a real gap."]}, "run_times": {"this_property": ["Our DFT code, r²SCAN single point with Bader charges (30 atoms, 270 k-points): 35 s on 16 vCPUs (Intel Xeon)."]}}